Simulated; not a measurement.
{"material": "amorphous SiO₂/largely crystalline HfO₂ with an oxide layer of 75% W and 25% Y", "family": "dipole layers between amorphous silica and largely crystalline hafnia", "design": {"dopant": "Y", "codopant": "W", "share": 75}, "added_cations_1e14_per_cm2": {"W": 5.44, "Y": 1.81}, "method": "Learned potentials made this structure. NEP89 quenched the two films, and PET-MAD relaxed them, and then, with every mass set to 25 u, melted the middle of the stack at 5000 K, held it at 3200 K for 4.5 ps, cooled it to 1400 K in 9 ps and then to 100 K, and relaxed it. r²SCAN at 500 eV (PAW, Γ point, dipole correction) then relaxed it for up to 12 steps, towards 0.12 eV/Å. Atoms tagged 0 stayed where the potentials put them, and those tagged 2 moved as one body. The undoped stacks' and crystalline oxides' values were calculated beforehand in the DFT code, with the same PAW files. A threshold shift is the vacuum step of a blank, which is the same stack with a layer of HfO₂, less this stack's.", "check_against_measurements": "This method missed its check: for six elements, differences between mean shifts were 0.32 V off, where 0.25 was allowed and predicting no change gives 0.44. That supports a large change's direction, and not its size. The other quantities are unchecked. No measured shift was compared for W. Measured with Y alone, in other stacks: −0.14 V for 0.1 nm of its oxide, and −0.22 V for 0.7 nm (Zheng et al., IEEE Transactions on Electron Devices, 2022).", "limits": "There is no silicon channel, gate metal or fixed charge, and the layer was put at the interface by hand. The potentials have no explicit long-range electrostatics. PET-MAD's energies favour large dipoles more than r²SCAN's do, so it probably exaggerates differences between layers. The slab's free faces can set its gap. The melt's height is fixed by an assumed volume for each oxide, which the added thickness mostly repeats.", "note": "This is one small glass. Its step scatters from glass to glass by 0.6 to 1.2 V, depending on the layer, so only the mean of many is a prediction. A state's shares are as the DFT code divides it among the atoms, and another division would give other shares.", "zero_of_the_shifts": "The blank only adds HfO₂ to HfO₂, which should shift nothing, yet its vacuum step lies 0.26 ± 0.05 V from that of the stack with no layer, for an unknown cause. So the zero of these shifts is unsure by about that much, and those from the blank were mostly more negative than the measured ones. This layer's mean shift is negative from the blank and positive from the stack with no layer, so the calculation doesn't show which way it moves a threshold.", "threshold_shift_of_all_cells_V": {"mean": -0.235, "standard_error": 0.076, "cells": 127, "mean_from_the_stack_with_no_layer": 0.027}, "r2SCAN": {"vacuum_step_hafnia_less_silica_eV": -0.487, "slab_gap_eV": 2.457, "highest_filled_state_shares": {"Si": 0.0, "O": 0.96, "Hf": 0.04, "W": 0.0, "Y": 0.0}, "lowest_empty_state_shares": {"Si": 0.01, "O": 0.37, "Hf": 0.03, "W": 0.58, "Y": 0.01}, "threshold_shift_V": -1.291, "largest_force_left_eV_per_angstrom": 0.662, "dopants": {"W": {"effective_coordination_number": 4.59, "oxygen_bond_angstrom": 1.839, "share_of_its_oxygens_on_Si": 0.24, "share_of_its_oxygens_on_Hf": 0.62}, "Y": {"effective_coordination_number": 5.06, "oxygen_bond_angstrom": 2.302, "share_of_its_oxygens_on_Si": 0.42, "share_of_its_oxygens_on_Hf": 0.5}}, "Si_O_Si_bridges": 41, "oxygens_on_one_Si": 14, "O_O_bonds": 0}, "structure_from_the_learned_potentials": {"cell_angstrom": [10.5, 10.5, 30.0], "elements": "Si O O Si O O O O O O O O O O Si O O O O Si O Si O Si O O O Si O O Si O Si Si O O O O O Si O O Si Si Si Si Si O O O O O O Si Si O O O Si Si Si Si O O O O O O Si Si O O O O O Hf O O Hf Hf O O O Hf Hf O Hf O Hf O O Hf O O O O O O O O O O Hf Hf O Hf O Hf Hf Hf O O Hf O O O O O O O O Hf O O O O O O Hf O O Hf O Hf Hf O Hf O Hf Hf Hf O O O O W O O W O O O O O W W O O O O Y O O O O W O O W O Y O O", "tags": "01100000110010110111111101010010011001101110101111100110110000110000011012222112121222122211122222122121112111112111221112112121122211112221212211111111111111111111111111111", "positions_angstrom": [[5.218, 5.362, 7.843], [3.655, 6.057, 14.135], [1.025, 2.521, 10.091], [4.324, 3.213, 5.954], [1.137, 1.319, 5.769], [6.629, 0.207, 5.972], [0.399, 10.289, 7.924], [4.559, 6.758, 7.284], [0.366, 5.228, 9.764], [9.289, 1.314, 10.49], [2.836, 3.386, 5.312], [2.194, 7.564, 6.5], [1.056, 8.261, 9.672], [7.838, 1.337, 8.089], [2.29, 2.38, 9.081], [8.908, 3.527, 9.2], [4.456, 1.588, 6.082], [9.0, 8.856, 9.606], [7.004, 7.37, 11.004], [0.609, 2.204, 14.324], [5.596, 5.566, 9.397], [3.863, 10.252, 9.072], [2.765, 0.883, 8.743], [6.71, 3.122, 11.735], [0.028, 6.51, 5.351], [0.004, 1.745, 20.634], [10.154, 7.907, 7.505], [8.017, 7.587, 15.774], [5.563, 3.87, 5.078], [4.366, 4.037, 7.376], [0.271, 1.54, 11.13], [4.326, 9.26, 6.131], [7.028, 4.199, 5.779], [9.413, 5.007, 8.958], [9.081, 7.939, 14.644], [3.38, 8.829, 8.496], [7.637, 2.713, 5.988], [3.746, 10.009, 10.688], [5.179, 2.802, 12.11], [1.472, 2.885, 6.048], [4.735, 6.212, 11.762], [2.116, 9.37, 12.896], [2.53, 10.405, 11.762], [0.607, 7.782, 6.181], [3.458, 5.694, 12.605], [0.201, 0.11, 6.302], [8.58, 7.528, 10.542], [6.901, 4.731, 11.521], [0.393, 2.05, 12.681], [2.089, 6.518, 12.039], [9.765, 7.509, 11.65], [1.792, 2.91, 7.64], [9.182, 0.542, 5.991], [6.086, 5.99, 10.889], [8.25, 2.071, 9.481], [9.522, 5.233, 7.401], [6.91, 2.332, 10.326], [3.503, 3.03, 9.978], [10.381, 8.952, 8.737], [7.81, 1.194, 6.487], [5.103, 0.162, 6.524], [3.623, 8.076, 7.07], [8.59, 6.22, 9.568], [7.742, 2.584, 12.844], [5.194, 0.178, 8.132], [0.514, 9.245, 5.467], [6.644, 5.122, 7.074], [0.252, 3.848, 5.575], [9.777, 5.136, 5.814], [3.655, 2.834, 11.608], [3.025, 4.168, 12.293], [8.309, 4.967, 5.092], [1.574, 3.584, 19.203], [5.414, 8.429, 23.098], [5.415, 5.71, 22.913], [1.917, 6.965, 24.495], [1.916, 5.711, 22.913], [0.839, 0.652, 15.008], [9.029, 0.095, 20.647], [5.412, 1.709, 24.487], [0.509, 4.354, 21.291], [3.662, 0.416, 24.851], [0.744, 9.969, 18.727], [7.163, 9.547, 23.384], [0.164, 4.302, 23.401], [1.911, 3.184, 23.105], [10.311, 8.008, 18.462], [7.16, 2.857, 24.921], [8.91, 1.71, 24.489], [8.913, 3.188, 23.108], [6.983, 7.267, 21.039], [4.988, 5.845, 15.572], [7.416, 4.219, 16.725], [7.163, 8.111, 24.917], [1.907, 0.461, 22.9], [8.918, 5.716, 22.919], [8.91, 0.462, 22.9], [1.916, 8.432, 23.097], [3.803, 9.175, 21.215], [0.161, 2.856, 24.922], [5.412, 0.459, 22.899], [4.021, 5.27, 17.271], [3.663, 4.299, 23.394], [1.984, 9.512, 20.371], [9.641, 6.313, 19.419], [5.235, 4.532, 20.285], [3.665, 8.113, 24.916], [1.854, 2.609, 20.998], [4.355, 1.258, 18.614], [1.623, 5.692, 20.165], [7.254, 9.875, 21.265], [5.196, 2.825, 19.41], [5.414, 6.963, 24.496], [6.939, 5.536, 19.004], [3.5, 3.872, 21.272], [2.793, 1.023, 19.997], [7.16, 0.415, 24.856], [3.667, 5.668, 24.868], [0.61, 1.717, 17.399], [8.543, 1.193, 18.942], [3.651, 5.926, 19.861], [3.664, 9.548, 23.38], [6.952, 4.374, 21.326], [5.724, 1.065, 17.007], [7.164, 5.668, 24.874], [4.17, 7.59, 16.446], [8.914, 8.434, 23.106], [1.547, 3.293, 14.988], [8.233, 5.845, 20.804], [5.414, 3.184, 23.102], [0.172, 5.669, 24.877], [1.91, 1.709, 24.488], [5.727, 10.252, 19.106], [5.705, 8.751, 20.571], [7.365, 10.412, 17.72], [8.679, 3.967, 19.458], [0.165, 9.55, 23.382], [0.159, 0.415, 24.857], [8.916, 6.966, 24.502], [10.016, 2.647, 18.887], [7.163, 4.302, 23.399], [0.155, 9.674, 21.299], [3.661, 2.857, 24.917], [0.168, 8.112, 24.915], [9.55, 2.6, 14.747], [8.168, 1.432, 14.376], [2.818, 6.184, 9.463], [1.094, 7.631, 20.205], [1.436, 6.595, 10.333], [5.007, 3.842, 15.068], [6.785, 6.622, 15.333], [5.29, 7.576, 18.912], [8.75, 9.142, 19.039], [1.002, 0.085, 11.048], [3.729, 7.104, 18.125], [4.84, 2.117, 15.603], [8.821, 0.07, 13.466], [8.287, 0.81, 16.105], [8.868, 6.78, 17.042], [2.91, 8.585, 18.73], [10.411, 8.924, 13.309], [0.443, 8.869, 16.576], [3.689, 2.536, 17.104], [2.87, 0.052, 17.099], [10.073, 4.227, 17.433], [8.395, 5.057, 17.859], [7.37, 8.832, 16.589], [3.694, 1.304, 14.669], [1.158, 0.056, 16.838], [2.942, 1.468, 12.091], [1.952, 4.078, 17.001], [1.756, 6.23, 18.115], [6.329, 1.473, 14.586]]}, "structure_after_r2SCAN": {"cell_angstrom": [10.5, 10.5, 30.0], "elements": "Si O O Si O O O O O O O O O O Si O O O O Si O Si O Si O O O Si O O Si O Si Si O O O O O Si O O Si Si Si Si Si O O O O O O Si Si O O O Si Si Si Si O O O O O O Si Si O O O O O Hf O O Hf Hf O O O Hf Hf O Hf O Hf O O Hf O O O O O O O O O O Hf Hf O Hf O Hf Hf Hf O O Hf O O O O O O O O Hf O O O O O O Hf O O Hf O Hf Hf O Hf O Hf Hf Hf O O O O W O O W O O O O O W W O O O O Y O O O O W O O W O Y O O", "tags": "01100000110010110111111101010010011001101110101111100110110000110000011012222112121222122211122222122121112111112111221112112121122211112221212211111111111111111111111111111", "positions_angstrom": [[5.218, 5.362, 7.843], [3.697, 5.859, 14.187], [0.949, 2.442, 9.961], [4.324, 3.213, 5.954], [1.137, 1.319, 5.769], [6.629, 0.207, 5.972], [0.399, 10.289, 7.924], [4.559, 6.758, 7.284], [0.309, 5.277, 9.798], [9.192, 1.26, 10.409], [2.836, 3.386, 5.312], [2.194, 7.564, 6.5], [1.046, 8.292, 9.683], [7.838, 1.337, 8.089], [2.269, 2.346, 9.045], [8.898, 3.542, 9.202], [4.456, 1.588, 6.082], [8.964, 8.844, 9.558], [6.961, 7.407, 10.972], [0.454, 2.234, 14.066], [5.54, 5.589, 9.402], [3.863, 10.256, 9.055], [2.753, 0.858, 8.695], [6.592, 3.182, 11.648], [0.028, 6.51, 5.351], [-0.205, 1.735, 20.195], [10.154, 7.907, 7.505], [7.897, 7.553, 15.304], [5.563, 3.87, 5.078], [4.366, 4.037, 7.376], [0.175, 1.509, 11.008], [4.326, 9.26, 6.131], [7.028, 4.199, 5.779], [9.403, 5.025, 8.962], [8.929, 7.942, 14.176], [3.38, 8.829, 8.496], [7.637, 2.713, 5.988], [3.75, 10.069, 10.669], [5.082, 2.801, 12.027], [1.472, 2.885, 6.048], [4.645, 6.301, 11.768], [2.188, 9.361, 12.832], [2.512, 10.436, 11.718], [0.607, 7.782, 6.181], [3.396, 5.723, 12.636], [0.201, 0.11, 6.302], [8.529, 7.51, 10.468], [6.787, 4.79, 11.534], [0.222, 2.194, 12.461], [1.995, 6.564, 12.182], [9.773, 7.424, 11.504], [1.792, 2.91, 7.64], [9.182, 0.542, 5.991], [5.996, 6.06, 10.896], [8.193, 2.109, 9.454], [9.522, 5.233, 7.401], [6.828, 2.426, 10.232], [3.451, 3.053, 9.906], [10.381, 8.952, 8.737], [7.81, 1.194, 6.487], [5.103, 0.162, 6.524], [3.623, 8.076, 7.07], [8.476, 6.198, 9.509], [7.642, 2.637, 12.734], [5.194, 0.178, 8.132], [0.514, 9.245, 5.467], [6.644, 5.122, 7.074], [0.252, 3.848, 5.575], [9.777, 5.136, 5.814], [3.56, 2.888, 11.533], [2.951, 4.231, 12.184], [8.309, 4.967, 5.092], [1.324, 3.573, 18.811], [5.192, 8.475, 22.648], [5.193, 5.756, 22.463], [1.695, 7.011, 24.045], [1.694, 5.757, 22.463], [0.713, 0.638, 14.591], [8.821, 0.114, 20.278], [5.19, 1.755, 24.036], [0.21, 4.346, 20.865], [3.44, 0.462, 24.401], [0.572, 9.914, 18.24], [6.941, 9.593, 22.934], [-0.058, 4.348, 22.951], [1.689, 3.23, 22.654], [10.107, 8.001, 17.935], [6.938, 2.903, 24.471], [8.689, 1.756, 24.039], [8.691, 3.234, 22.658], [6.983, 7.356, 20.701], [5.163, 5.557, 15.546], [7.182, 4.361, 16.213], [6.941, 8.157, 24.467], [1.685, 0.507, 22.45], [8.696, 5.762, 22.469], [8.688, 0.508, 22.45], [1.694, 8.478, 22.647], [3.567, 9.203, 20.81], [-0.061, 2.902, 24.472], [5.19, 0.505, 22.449], [4.32, 5.03, 17.438], [3.441, 4.345, 22.943], [1.778, 9.487, 19.952], [9.584, 6.191, 18.89], [4.876, 4.517, 19.615], [3.443, 8.159, 24.466], [1.673, 2.579, 20.587], [4.223, 1.118, 18.295], [1.171, 5.65, 19.68], [7.039, 9.919, 20.834], [5.064, 2.665, 19.052], [5.192, 7.009, 24.046], [7.008, 5.779, 18.444], [3.35, 3.73, 20.804], [2.551, 0.987, 19.548], [6.938, 0.461, 24.406], [3.445, 5.714, 24.418], [0.572, 1.707, 16.995], [8.346, 1.128, 18.542], [3.16, 5.856, 19.592], [3.442, 9.594, 22.93], [6.616, 4.517, 20.76], [5.594, 0.936, 16.694], [6.943, 5.714, 24.424], [4.224, 7.287, 16.3], [8.693, 8.48, 22.656], [1.462, 3.273, 14.683], [8.022, 5.832, 20.324], [5.192, 3.23, 22.652], [-0.05, 5.715, 24.426], [1.688, 1.755, 24.038], [5.528, 10.029, 18.709], [5.509, 8.668, 20.292], [7.196, 10.271, 17.378], [8.432, 3.888, 18.898], [-0.057, 9.596, 22.932], [-0.063, 0.461, 24.407], [8.695, 7.012, 24.052], [9.81, 2.563, 18.428], [6.941, 4.348, 22.948], [-0.052, 9.664, 20.852], [3.439, 2.903, 24.467], [-0.054, 8.158, 24.465], [9.424, 2.575, 14.577], [8.066, 1.385, 14.14], [2.744, 6.235, 9.61], [0.842, 7.667, 19.614], [1.342, 6.647, 10.455], [4.923, 3.645, 14.822], [6.692, 6.575, 14.875], [5.012, 7.239, 18.955], [8.584, 9.082, 18.617], [0.923, 0.061, 11.088], [3.506, 6.984, 17.909], [4.719, 1.914, 15.278], [8.765, 0.089, 13.191], [8.192, 0.741, 15.852], [8.842, 6.762, 16.524], [2.824, 8.575, 18.341], [10.484, 9.054, 13.292], [0.309, 8.865, 16.021], [3.538, 2.367, 16.775], [2.765, -0.101, 16.638], [9.94, 4.159, 16.957], [8.316, 5.054, 17.354], [7.249, 8.753, 16.171], [3.567, 1.116, 14.332], [1.06, 0.027, 16.424], [2.8, 1.534, 11.969], [1.898, 3.946, 16.653], [1.727, 6.133, 17.563], [6.214, 1.264, 14.276]]}, "run_times": ["melt and quench of 2 cells with the learned potential PET-MAD, 64 runs (173 atoms): 2,105 to 6,368 s each on 4 vCPUs (AMD EPYC, Intel Xeon).", "r²SCAN relaxation, 128 runs (173 atoms): 142 to 796 s each on 16 vCPUs (AMD EPYC, Intel Xeon).", "HSE06 single point, 4 runs (173 atoms): 520 to 941 s each on 16 vCPUs (AMD EPYC, Intel Xeon)."]}